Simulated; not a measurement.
{"formula": "SrZn2O3", "space_group": "Immm", "property": "point defect", "of": {"defect": "N on O's site", "site": ["O", "4j", 0.5, 0, 0.1986]}, "method": {"name": "HSE06 supercell at one k-point, with the atoms held where r²SCAN left them after a search in PBEsol, and corrected for its size", "program": "VASP 6.6.1, with our DFT code for the band gap and the permittivities, and pydefect 0.10.1 for the correction", "known_error": "Only two deep acceptors' levels were checked, which were 0.06 and 0.13 eV deeper than measured."}, "notes": ["VASP then ran HSE06 on six of the defect's structures and on the perfect cell, with the atoms held. Those are the states that were stable in r²SCAN or might become so, and the hybrid hasn't tested any other charge. The valence-band top is the perfect cell's highest level, moved by r²SCAN's step from its k-point to the true top, and the gap of 3.0 eV is HSE06's by our DFT code.", "Each charge's spin was chosen at a k-point that splits degenerate levels, and in PBEsol unless another came close there, so a higher one may be the true one. Only the nearest neighbours are listed, so longer bonds may be left out.", "The remaining notes are on the crystal's structure and ground state.", "The gap of an oxide of Zn, Cd, In or tetravalent Sn in r²SCAN is often half the real one."], "caution": "Some of these results are doubtful; see the notes after them.", "structure": {"cell": {"a": 3.322, "b": 4.261, "c": 10.433}, "sites": [["Sr", "2a", 0, 0, 0], ["Zn", "4i", 0, 0, 0.3119], ["O", "2c", 0.5, 0.5, 0], ["O", "4j", 0.5, 0, 0.1986]], "relaxed_in": "r²SCAN", "starting_structure": "a calculated one from the Open Quantum Materials Database"}, "values": {"host_band_gap_eV": 2.98, "stable_charges": [3, 0, -1], "transition_levels": [{"charges": "+3/0", "above_valence_band_eV": 0.41, "below_conduction_band_eV": 2.57}, {"charges": "0/-1", "above_valence_band_eV": 0.99, "below_conduction_band_eV": 1.99}]}, "ground_state": {"method": "r²SCAN", "program": "our DFT code", "energy_above_hull_meV_per_atom": 33, "magnetic_order": "none"}, "notes_on_the_results": {"notes": ["Charges from +3 to −1 were calculated, in a supercell of 54 atoms whose images lie 9.6 Å apart. There, at one mean-value k-point, away from Γ, VASP relaxed 19 defect structures with PBEsol, and then, with r²SCAN, the best at each charge that the defect held. A relaxation stops, often at its first step in the second functional, once it is predicted to gain under 4 meV more in the first or 8 meV in the second, and that gain is counted. One that runs out of steps may have up to 50 meV left. The size correction (after Kumagai and Oba) uses a static permittivity of 13 to 31 by axis. Of two sites it is on the one that is lowest at a charge of −1, by 0.59 eV in PBEsol. Its other charges were started only there, and on another site its levels may differ.", "As the Fermi level rises through the gap, the defect's charge goes from +3 to 0, then −1. (+3/0) lies 0.41 eV above the valence-band top and 2.57 eV below the conduction-band bottom. It takes more than one electron at once (negative U), and there the charge +2 lies 0.14 eV higher and +1 lies 0.18 eV higher. (0/−1) lies 0.99 eV above the valence-band top and 1.99 eV below the conduction-band bottom.", "Counting from the valence-band top, the study from r²SCAN's energies, in the same gap, has (+3/+1) at 0.29 eV; (+1/0) at 0.65 eV; (0/−1) at 1.26 eV.", "At a charge of −1, it has 4 Zn at 1.97 to 2.05 Å and 2 Sr at 2.63 Å, where O had 4 Zn at 2.04 to 2.13 Å and 2 Sr at 2.66 Å. At a charge of 0, with one unpaired electron and 49% of the atoms' spin on one N, it has 4 Zn at 2.00 to 2.14 Å and 2 Sr at 2.70 Å, where O had 4 Zn at 2.04 to 2.13 Å and 2 Sr at 2.66 Å. At a charge of +3, with two unpaired electrons and 79% of the atoms' spin on one N and one O, it has 1 O at 1.30 Å, 2 Zn at 2.12 to 2.17 Å and 1 Sr at 2.71 Å, where O had 4 Zn at 2.04 to 2.13 Å and 2 Sr at 2.66 Å (of which 1 Sr is now 2.88 Å away and 2 Zn are now 2.41 to 2.75 Å away), and one O atom has moved 1.8 Å towards the defect's site.", "At a charge of +3, HSE06 leaves a force of 1.7 eV/Å, net of any in the perfect cell, on an atom, so that state might gain up to some tenths of an eV by relaxing.", "HSE06 often makes so wide a gap too narrow, by a few tenths of an eV or, in the widest, by over 2 eV, so levels may lie further from one edge or both than is given, and one just inside the true gap may be missed."]}, "run_times": {"this_property": ["Our DFT code, r²SCAN single point (6 atoms, 144 k-points): 5 s on 4 vCPUs (AMD EPYC).", "Our DFT code, HSE06 single point with band energies (6 atoms, 144 k-points, bands at 1 k-point): 15 s on 16 vCPUs (AMD EPYC).", "Our DFT code, r²SCAN single point with band energies (6 atoms, 243 k-points, bands at 4 k-points): 7 s on 4 vCPUs (AMD EPYC).", "Our DFT code, r²SCAN DFPT Γ-point phonons, permittivity and Born charges with their ground state (6 atoms, 200 k-points, further k-points of its own for the field's response): 13 s on 16 vCPUs (AMD EPYC).", "pydefect, finite-size charge corrections, 32 runs: 2 to 3 s each on 4 vCPUs, summing to 84 s.", "Its runs, timed or not, include those on the perfect crystal, and the semilocal search for the defect's structures."]}}